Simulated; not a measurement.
{"formula": "CrW3(PO4)6", "space_group": "P1", "property": "orbital make-up of the electronic states", "method": {"name": "r²SCAN+U (U = 1 eV on Cr and 3 eV on W), with Löwdin's projections of the states", "program": "our DFT code", "known_error": "In our tests on eleven compounds of Cr to Ni, VASP's U, which acts on other orbitals than our DFT code's, gave the d states 1 to 9 points more of the valence edge, in one made the lowest empty state another band's, and moved the d states' centre up by up to 0.4 eV and the anion's p down by up to 0.6 in the five where those were compared, while another choice of orbitals often changes a share by 10 to 60% of itself."}, "notes": ["Our DFT code projects the states on free atoms' orbitals, made orthogonal by Löwdin's method, and our own script averages over energy, so counts and shares are approximate.", "A shell's centre is the mean energy of the middle 80% of its filled states, over all its element's atoms, and its marks are the means around their 10% and 90% points. Its count includes its share of the bonds, so a formally empty shell has one too.", "What a shell has below the lowest energy that is counted, as in the 2s bands of N, O and F, is left out, so its count can be short.", "Energies are from the valence-band top, and states are counted down to −12 eV. A shell may have gaps between its marks, so its centre is a mean and needn't be a level. Weight in a distant band can pull a mark far out, and the centre too.", "The U lowers the filled states of the shell that it acts on and raises the empty ones, so these figures depend on its size.", "The shares of the highest filled and the lowest empty state are means over any states that are degenerate with them. Those within 0.3 eV can differ, since a flatter band nearby can outweigh that state.", "The rest of the states lies in shells that aren't named, such as most elements' outer s, or in no orbital, as between the atoms. Most metals' empty p shells aren't projected on, so their neighbours' counts and shares take in part of that weight.", "These states are calculated without spin–orbit coupling, which would split W 5d.", "The remaining notes are on the crystal's structure and ground state.", "The gap in r²SCAN+U may be too narrow, but a U on Mo or W can also open a gap in a crystal that is really a metal.", "The magnetic orders were compared without spin–orbit coupling, which is strong on W, and can change which is lowest.", "r²SCAN+U can choose the wrong magnetic order, or give one to a crystal that really has none.", "With a U, an order of the d orbitals can distort a crystal far more than it really does."], "caution": "The crystal's structure or ground state is in some doubt; see the notes after the results.", "values": {"filled_shells": {"Cr 3d": {"electrons_per_atom": 4.0, "centre_eV": -2.89, "lower_mark_eV": -6.7, "upper_mark_eV": -0.9}, "W 5d": {"electrons_per_atom": 3.2, "centre_eV": -5.72, "lower_mark_eV": -10.0, "upper_mark_eV": -0.5}, "P 3p": {"electrons_per_atom": 1.0, "centre_eV": -6.96, "lower_mark_eV": -9.1, "upper_mark_eV": -3.6}, "O 2p": {"electrons_per_atom": 5.0, "centre_eV": -4.78, "lower_mark_eV": -8.7, "upper_mark_eV": -2.2}}, "shares_within_0.3_eV_of_the_valence_band_top_percent": {"W 5d": 50, "O 2p": 44, "P 3p": 2, "the rest": 4}, "shares_within_0.3_eV_of_the_conduction_band_bottom_percent": {"W 5d": 68, "O 2p": 23, "P 3p": 4, "the rest": 5}, "shares_of_the_highest_filled_state_percent": {"W 5d": 50, "O 2p": 45, "P 3p": 1, "the rest": 4}, "shares_of_the_lowest_empty_state_percent": {"W 5d": 69, "O 2p": 20, "P 3p": 5, "the rest": 6}}, "structure": {"cell": {"a": 8.52, "b": 8.533, "c": 8.801, "alpha": 118.65, "beta": 90.06, "gamma": 119.77}, "sites": [["Cr", "1a", 0, 0, 0], ["W", "1a", 0.2103, 0.4232, 0.6429], ["W", "1a", 0.5, 0.9943, 0.4913], ["W", "1a", 0.7097, 0.4153, 0.1318], ["P", "1a", 0.1105, 0.4858, 0.3058], ["P", "1a", 0.3132, 0.2016, 0.8145], ["P", "1a", 0.3817, 0.2027, 0.3092], ["P", "1a", 0.6095, 0.9272, 0.8234], ["P", "1a", 0.8245, 0.9279, 0.3133], ["P", "1a", 0.8854, 0.4957, 0.8136], ["O", "1a", 0.0776, 0.5221, 0.7887], ["O", "1a", 0.1158, 0.3121, 0.1468], ["O", "1a", 0.139, 0.4957, 0.482], ["O", "1a", 0.1559, 0.0403, 0.8404], ["O", "1a", 0.2063, 0.0401, 0.148], ["O", "1a", 0.2618, 0.7043, 0.3382], ["O", "1a", 0.2823, 0.3613, 0.8091], ["O", "1a", 0.3454, 0.3297, 0.486], ["O", "1a", 0.3513, 0.0865, 0.6384], ["O", "1a", 0.4457, 0.0781, 0.3436], ["O", "1a", 0.4509, 0.7095, 0.7894], ["O", "1a", 0.5037, 0.3524, 0.9763], ["O", "1a", 0.5515, 0.3752, 0.2939], ["O", "1a", 0.5572, 0.9273, 0.6521], ["O", "1a", 0.5962, 0.0983, 0.9869], ["O", "1a", 0.6295, 0.8829, 0.3362], ["O", "1a", 0.7349, 0.2897, 0.6324], ["O", "1a", 0.7999, 0.9624, 0.845], ["O", "1a", 0.82, 0.7292, 0.2729], ["O", "1a", 0.8491, 0.9675, 0.1635], ["O", "1a", 0.8594, 0.4508, 0.9636], ["O", "1a", 0.8855, 0.6847, 0.8494], ["O", "1a", 0.9148, 0.4582, 0.2689], ["O", "1a", 0.9809, 0.1212, 0.4985]], "relaxed_in": "r²SCAN+U (U = 1 eV on Cr and 3 eV on W)", "starting_structure": "a calculated one from the Materials Project"}, "ground_state": {"method": "r²SCAN+U", "program": "our DFT code", "energy_above_hull_meV_per_atom": 4, "magnetic_order": "ferrimagnetic", "kind_of_order_is_decided_in_this_method": false}, "notes_on_the_results": {"notes": ["The remaining notes are on the crystal's structure and ground state.", "The crystal's relaxation began in space group R3 with 34 atoms in the primitive cell, and didn't keep that symmetry.", "The magnetic order is undecided, since the lowest states are too close to rank with confidence.", "The electrons with a U may settle in several states, and this is the lowest that a search found in this cell."]}, "run_times": {"this_property": ["Our DFT code, r²SCAN+U single point with density of states (68 atoms, 48 k-points, 256-point k-mesh for the density of states, spin-polarised): 44 min on 16 vCPUs (AMD EPYC)."]}}